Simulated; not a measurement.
{"series": "Responses to fields and strains: HfO2 with n La on cation sites and n V on cation sites, in a cell of 32 formula units, stress-free", "what_changes": "the number n", "about": "These values are gathered from the members' own records, and the series may have further members that aren't given here. A pair of members is compared in the methods that have both. The methods disagree on it if two put it in opposite orders, each by more than any stated margin, and it's otherwise too close to tell if one is within that margin. Signs are counted likewise. A percentage is null where the mean size is within the margin. Agreement between methods doesn't show that they're right.", "quantities": [{"quantity": "the polar phase's mean static permittivity", "methods_and_checks": ["DFT, for one domain at 0 K, from structures that the learned potential PET-MAD proposed. Each functional has its own relaxations. Against measurements, the static permittivity of stress-free cells in r²SCAN+rVV10 had errors of −31 to +145% (8 values) in HfO2 and its alloys and −11 to +27% (6 values) in ZrO2 and its alloys."], "members": [{"member": "n = 0 (Hf32O64)", "r²SCAN+rVV10": 20.9, "r²SCAN": 21.6, "PBEsol": 22.3, "LDA": 21.1, "HSE06": 20.8}, {"member": "n = 1 (Hf30LaVO64)", "r²SCAN+rVV10": 24.4, "r²SCAN": 24.9, "PBEsol": 26.3, "LDA": 26.1, "HSE06": 24.0}, {"member": "n = 2 (Hf28La2V2O64)", "note": "Its own record lists a doubt. The polar phase's ions don't respond linearly to fields of ±1 MV/cm in r²SCAN+rVV10, so its linear values may hold only for much smaller ones.", "r²SCAN+rVV10": 29.6, "r²SCAN": 31.6, "PBEsol": 29.0, "LDA": 28.5, "HSE06": 28.6}, {"member": "n = 3 (Hf26La3V3O64)", "note": "In r²SCAN+rVV10 and PBEsol the polar cell lies 25% of the way from the pure phase to the tetragonal phase, so its piezoelectric constants can be far from an undistorted one's.", "r²SCAN+rVV10": 29.2, "PBEsol": 30.7, "LDA": 29.3}], "agreement": {"margin": 0.3, "all methods": {"on_each_member's_sign": {"agree": 4, "disagree": 0}, "on_each_pair's_order": {"agree": 5, "disagree": 1}}, "PBEsol against r²SCAN+rVV10": {"on_each_member's_sign": {"agree": 4, "disagree": 0}, "on_each_pair's_order": {"agree": 5, "disagree": 1}, "mean_difference": 1.05, "mean_absolute_difference_as_percent_of_the_mean_size": 5.2, "mean_absolute_difference_in_changes_between_members_as_percent_of_their_mean_size": 24.6}, "LDA against r²SCAN+rVV10": {"on_each_member's_sign": {"agree": 4, "disagree": 0}, "on_each_pair's_order": {"agree": 5, "disagree": 1}, "mean_difference": 0.225, "mean_absolute_difference_as_percent_of_the_mean_size": 3.0, "mean_absolute_difference_in_changes_between_members_as_percent_of_their_mean_size": 27.5}, "r²SCAN against r²SCAN+rVV10": {"on_each_member's_sign": {"agree": 3, "disagree": 0}, "on_each_pair's_order": {"agree": 3, "disagree": 0}, "mean_difference": 1.07, "mean_absolute_difference_as_percent_of_the_mean_size": 4.3, "mean_absolute_difference_in_changes_between_members_as_percent_of_their_mean_size": 17.2}, "HSE06 against r²SCAN+rVV10": {"on_each_member's_sign": {"agree": 3, "disagree": 0}, "on_each_pair's_order": {"agree": 3, "disagree": 0}, "mean_difference": -0.5, "mean_absolute_difference_as_percent_of_the_mean_size": 2.0, "mean_absolute_difference_in_changes_between_members_as_percent_of_their_mean_size": 10.3}}}, {"quantity": "the polar phase's e33, in C/m²", "methods_and_checks": ["DFT, for one domain at 0 K, from structures that the learned potential PET-MAD proposed. Each functional has its own relaxations. Signs are for an axis along the polarisation, as counted from the fluorite structure. This quantity wasn't checked against measurements in HfO2 or ZrO2."], "members": [{"member": "n = 0 (Hf32O64)", "r²SCAN+rVV10": -1.4, "r²SCAN": -1.27, "PBEsol": -1.34, "LDA": -1.47, "HSE06": -1.3}, {"member": "n = 1 (Hf30LaVO64)", "r²SCAN+rVV10": -1.78, "r²SCAN": -1.64, "PBEsol": -1.73, "LDA": -2.38, "HSE06": -1.61}, {"member": "n = 2 (Hf28La2V2O64)", "note": "Its own record lists a doubt. The polar phase's ions don't respond linearly to fields of ±1 MV/cm in r²SCAN+rVV10, so its linear values may hold only for much smaller ones.", "r²SCAN+rVV10": -1.33, "r²SCAN": -0.82, "PBEsol": -1.32, "LDA": -1.91, "HSE06": -0.76}, {"member": "n = 3 (Hf26La3V3O64)", "note": "In r²SCAN+rVV10 and PBEsol the polar cell lies 25% of the way from the pure phase to the tetragonal phase, so its piezoelectric constants can be far from an undistorted one's.", "r²SCAN+rVV10": -2.35, "PBEsol": -2.23, "LDA": -2.68}], "agreement": {"margin": 0.015, "all methods": {"on_each_member's_sign": {"agree": 4, "disagree": 0}, "on_each_pair's_order": {"agree": 5, "disagree": 1}}, "PBEsol against r²SCAN+rVV10": {"on_each_member's_sign": {"agree": 4, "disagree": 0}, "on_each_pair's_order": {"agree": 6, "disagree": 0}, "mean_difference": 0.06, "mean_absolute_difference_as_percent_of_the_mean_size": 3.5, "mean_absolute_difference_in_changes_between_members_as_percent_of_their_mean_size": 9.9}, "LDA against r²SCAN+rVV10": {"on_each_member's_sign": {"agree": 4, "disagree": 0}, "on_each_pair's_order": {"agree": 5, "disagree": 1}, "mean_difference": -0.395, "mean_absolute_difference_as_percent_of_the_mean_size": 23.0, "mean_absolute_difference_in_changes_between_members_as_percent_of_their_mean_size": 53.5}, "r²SCAN against r²SCAN+rVV10": {"on_each_member's_sign": {"agree": 3, "disagree": 0}, "on_each_pair's_order": {"agree": 3, "disagree": 0}, "mean_difference": 0.26, "mean_absolute_difference_as_percent_of_the_mean_size": 17.3, "mean_absolute_difference_in_changes_between_members_as_percent_of_their_mean_size": 84.4}, "HSE06 against r²SCAN+rVV10": {"on_each_member's_sign": {"agree": 3, "disagree": 0}, "on_each_pair's_order": {"agree": 3, "disagree": 0}, "mean_difference": 0.28, "mean_absolute_difference_as_percent_of_the_mean_size": 18.6, "mean_absolute_difference_in_changes_between_members_as_percent_of_their_mean_size": 104.4}}}, {"quantity": "the polar phase's d33 with its plane clamped, in pm/V", "methods_and_checks": ["DFT, for one domain at 0 K, from structures that the learned potential PET-MAD proposed. Each functional has its own relaxations. Signs are for an axis along the polarisation, as counted from the fluorite structure. This quantity wasn't checked against measurements in HfO2 or ZrO2."], "members": [{"member": "n = 0 (Hf32O64)", "r²SCAN+rVV10": -3.42, "r²SCAN": -3.1, "PBEsol": -3.42, "LDA": -3.64, "HSE06": -3.11}, {"member": "n = 1 (Hf30LaVO64)", "r²SCAN+rVV10": -4.71, "r²SCAN": -4.34, "PBEsol": -4.76, "LDA": -7.07, "HSE06": -4.23}, {"member": "n = 2 (Hf28La2V2O64)", "note": "Its own record lists a doubt. The polar phase's softest strain has a modulus of 59 GPa in r²SCAN+rVV10, 41 GPa in r²SCAN, 57 GPa in PBEsol, 66 GPa in LDA and 34 GPa in HSE06, so the constants d that involve it are uncertain. The polar phase's ions don't respond linearly to fields of ±1 MV/cm in r²SCAN+rVV10, so its linear values may hold only for much smaller ones.", "r²SCAN+rVV10": -3.76, "r²SCAN": -2.32, "PBEsol": -3.8, "LDA": -5.5, "HSE06": -2.04}, {"member": "n = 3 (Hf26La3V3O64)", "note": "In r²SCAN+rVV10 and PBEsol the polar cell lies 25% of the way from the pure phase to the tetragonal phase, so its piezoelectric constants can be far from an undistorted one's.", "r²SCAN+rVV10": -9.85, "PBEsol": -10.27, "LDA": -9.02}], "agreement": {"margin": 0.05, "all methods": {"on_each_member's_sign": {"agree": 4, "disagree": 0}, "on_each_pair's_order": {"agree": 5, "disagree": 1}}, "PBEsol against r²SCAN+rVV10": {"on_each_member's_sign": {"agree": 4, "disagree": 0}, "on_each_pair's_order": {"agree": 6, "disagree": 0}, "mean_difference": -0.127, "mean_absolute_difference_as_percent_of_the_mean_size": 2.3, "mean_absolute_difference_in_changes_between_members_as_percent_of_their_mean_size": 6.3}, "LDA against r²SCAN+rVV10": {"on_each_member's_sign": {"agree": 4, "disagree": 0}, "on_each_pair's_order": {"agree": 6, "disagree": 0}, "mean_difference": -0.873, "mean_absolute_difference_as_percent_of_the_mean_size": 23.7, "mean_absolute_difference_in_changes_between_members_as_percent_of_their_mean_size": 54.8}, "r²SCAN against r²SCAN+rVV10": {"on_each_member's_sign": {"agree": 3, "disagree": 0}, "on_each_pair's_order": {"agree": 2, "disagree": 1}, "mean_difference": 0.71, "mean_absolute_difference_as_percent_of_the_mean_size": 17.9, "mean_absolute_difference_in_changes_between_members_as_percent_of_their_mean_size": 86.8}, "HSE06 against r²SCAN+rVV10": {"on_each_member's_sign": {"agree": 3, "disagree": 0}, "on_each_pair's_order": {"agree": 2, "disagree": 1}, "mean_difference": 0.837, "mean_absolute_difference_as_percent_of_the_mean_size": 21.1, "mean_absolute_difference_in_changes_between_members_as_percent_of_their_mean_size": 109.3}}}, {"quantity": "the tetragonal phase's mean static permittivity", "methods_and_checks": ["DFT, for one domain at 0 K, from structures that the learned potential PET-MAD proposed. Each functional has its own relaxations. Against measurements, the static permittivity of stress-free cells in r²SCAN+rVV10 had errors of −31 to +145% (8 values) in HfO2 and its alloys and −11 to +27% (6 values) in ZrO2 and its alloys."], "members": [{"member": "n = 0 (Hf32O64)", "r²SCAN+rVV10": 79.6, "r²SCAN": 122.1, "PBEsol": 85.4, "LDA": 56.2, "HSE06": 81.3}, {"member": "n = 1 (Hf30LaVO64)", "note": "In every method the tetragonal cell has distorted with the cell's own period, and only 37 to 50% of the Hf and Zr that could have eight bonds keep them. That can halve its permittivity. The tetragonal phase's ions don't respond linearly to fields of ±1 MV/cm in r²SCAN+rVV10, so its linear values may hold only for much smaller ones.", "r²SCAN+rVV10": 35.1, "r²SCAN": 34.2, "PBEsol": 36.0, "LDA": 35.4, "HSE06": 31.9}, {"member": "n = 2 (Hf28La2V2O64)", "note": "In every method the tetragonal cell has distorted with the cell's own period, and only 50 to 57% of the Hf and Zr that could have eight bonds keep them. That can halve its permittivity. In r²SCAN+rVV10 the tetragonal cell would deform if it were wholly free, so its permittivity is only that of a held cell. The other methods weren't tested for that. The tetragonal phase's ions don't respond linearly to fields of ±1 MV/cm in r²SCAN+rVV10, so its linear values may hold only for much smaller ones.", "PBEsol": 38.8, "LDA": 33.0, "HSE06": 39.1}, {"member": "n = 3 (Hf26La3V3O64)", "note": "In every method the tetragonal cell has distorted with the cell's own period, and only 42 to 62% of the Hf and Zr that could have eight bonds keep them. That can halve its permittivity.", "r²SCAN+rVV10": 33.6, "r²SCAN": 33.5, "PBEsol": 36.7, "LDA": 32.7, "HSE06": 31.8}]}, {"quantity": "the monoclinic phase's mean static permittivity", "methods_and_checks": ["DFT, for one domain at 0 K, from structures that the learned potential PET-MAD proposed. Each functional has its own relaxations. Against measurements, the static permittivity of stress-free cells in r²SCAN+rVV10 had errors of −31 to +145% (8 values) in HfO2 and its alloys and −11 to +27% (6 values) in ZrO2 and its alloys."], "members": [{"member": "n = 0 (Hf32O64)", "r²SCAN+rVV10": 17.3, "r²SCAN": 17.6, "PBEsol": 18.2, "LDA": 17.5, "HSE06": 17.0}, {"member": "n = 1 (Hf30LaVO64)", "r²SCAN+rVV10": 19.7, "r²SCAN": 20.0, "PBEsol": 20.5, "LDA": 19.2, "HSE06": 19.3}, {"member": "n = 2 (Hf28La2V2O64)", "r²SCAN+rVV10": 20.6, "r²SCAN": 21.2, "PBEsol": 21.5, "LDA": 20.9, "HSE06": 20.6}, {"member": "n = 3 (Hf26La3V3O64)", "r²SCAN+rVV10": 23.7, "r²SCAN": 23.8, "PBEsol": 24.1, "LDA": 23.9, "HSE06": 22.7}], "agreement": {"margin": 0.2, "all methods": {"on_each_member's_sign": {"agree": 4, "disagree": 0}, "on_each_pair's_order": {"agree": 6, "disagree": 0}}, "r²SCAN against r²SCAN+rVV10": {"on_each_member's_sign": {"agree": 4, "disagree": 0}, "on_each_pair's_order": {"agree": 6, "disagree": 0}, "mean_difference": 0.325, "mean_absolute_difference_as_percent_of_the_mean_size": 1.6, "mean_absolute_difference_in_changes_between_members_as_percent_of_their_mean_size": 7.5}, "PBEsol against r²SCAN+rVV10": {"on_each_member's_sign": {"agree": 4, "disagree": 0}, "on_each_pair's_order": {"agree": 6, "disagree": 0}, "mean_difference": 0.75, "mean_absolute_difference_as_percent_of_the_mean_size": 3.7, "mean_absolute_difference_in_changes_between_members_as_percent_of_their_mean_size": 8.0}, "LDA against r²SCAN+rVV10": {"on_each_member's_sign": {"agree": 4, "disagree": 0}, "on_each_pair's_order": {"agree": 6, "disagree": 0}, "mean_difference": 0.05, "mean_absolute_difference_as_percent_of_the_mean_size": 1.5, "mean_absolute_difference_in_changes_between_members_as_percent_of_their_mean_size": 11.9}, "HSE06 against r²SCAN+rVV10": {"on_each_member's_sign": {"agree": 4, "disagree": 0}, "on_each_pair's_order": {"agree": 6, "disagree": 0}, "mean_difference": -0.425, "mean_absolute_difference_as_percent_of_the_mean_size": 2.1, "mean_absolute_difference_in_changes_between_members_as_percent_of_their_mean_size": 15.4}}}]}